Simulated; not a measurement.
{"formula": "Sr2Cu2Ag", "space_group": "Immm", "property": "relaxed structure and formation energy", "method": {"name": "r²SCAN", "program": "dft", "known_error": "On alloys and other crystals with few anions or none in our tests, it missed measured formation enthalpies by 0.05 eV per atom and volumes by 1.5% on average. Its competing phases and elements may have used any of our builds. Put on one zero, their energies agreed within 0.13 meV per atom in nine of ten, but about one magnetic run in fifty ended in another state."}, "notes": ["DFT took every step of the relaxation. No distortion of lower symmetry was looked for, except any that an order of spins or orbitals brings, so the crystal may be unstable against one.", "The hull is built from a list of measured and predicted phases of these elements, in the same method. Most of those were relaxed by a learned potential and then loosely by DFT, which in a few left the potential's cell as it was.", "In our tests the cohesive energies of 22 transition metals missed by 0.4 eV per atom on average, and a compound carries its elements' errors in proportion.", "The states at the Fermi level are averaged over about 0.1 eV.", "The formation energy is relative to fcc Sr (ferromagnetic in r²SCAN, unlike the real metal; the moments lower that metal by about 8 meV per Sr atom), fcc Cu and fcc Ag.", "Our list of phases has no other structure of this formula, so none was compared."], "caution": "Some of these results are doubtful; see the notes after them.", "structure": {"cell": {"a": 4.532, "b": 5.71, "c": 9.311}, "sites": [["Sr", "4i", 0, 0, 0.2997], ["Cu", "4g", 0, 0.2731, 0], ["Ag", "2b", 0, 0.5, 0.5]], "relaxed_in": "r²SCAN", "before_relaxation": {"source": "a calculated one from the Open Quantum Materials Database", "space_group": "Immm", "cell": {"a": 4.403, "b": 6.188, "c": 9.113}, "sites": [["Sr", "4i", 0, 0, 0.2899], ["Cu", "4g", 0, 0.2926, 0], ["Ag", "2b", 0, 0.5, 0.5]]}}, "values": {"formation_energy_eV_per_atom": -0.069, "energy_above_hull_meV_per_atom": 87, "cohesive_energy_eV_per_atom": 2.92, "band_gap_eV": 0.0, "states_at_fermi_level_per_eV_per_atom": 0.4, "unenhanced_sommerfeld_coefficient_mJ_per_K2_per_mol_of_atoms": 0.95, "density_g_per_cm3": 5.65, "volume_Å3_per_atom": 24.1, "magnetic_order": "none", "dimensions_of_bonding": 3, "is_polar": false, "nearest_neighbours_Å": {"Cu–Cu": 2.59, "Cu–Ag": 2.75, "Sr–Cu": 3.2}, "neighbours": {"Sr": "6 Cu (2 at 3.20 and 4 at 3.21 Å), 4 Ag (2 at 3.41 and 2 at 3.59 Å) and 5 Sr (1 at 3.73 and 4 at 3.76 Å)", "Cu": "2 Cu at 2.59 and 3.12 Å, 2 Ag at 2.75 Å and 6 Sr (2 at 3.20 and 4 at 3.21 Å)", "Ag": "4 Cu at 2.75 Å and 8 Sr (4 at 3.41 and 4 at 3.59 Å) [icosahedron]"}, "lowest_mixture_of_other_formulas": [{"formula": "SrAg", "space_group": "Pnma", "share_of_atoms": 0.4, "formation_energy_eV_per_atom": -0.289, "structure_is_from": "the Materials Project"}, {"formula": "SrCu3", "space_group": "R-3m", "share_of_atoms": 0.4, "formation_energy_eV_per_atom": -0.062, "structure_is_from": "OQMD"}, {"formula": "SrCu", "space_group": "P6_3/mmc", "share_of_atoms": 0.2, "formation_energy_eV_per_atom": -0.076, "structure_is_from": "the Materials Project"}], "energy_above_that_mixture_meV_per_atom": 87}, "notes_on_the_results": {"notes": ["Started from a learned potential's guess instead, DFT relaxes the crystal into another form, which isn't clearly lower.", "No lower state came from starting with parallel or opposed spins."]}, "run_times": {"relaxation_and_ground_state": ["The learned potential PET-MAD, first guess at the structure, which DFT may not use (5 atoms): 17 s on 4 vCPUs (AMD EPYC).", "r²SCAN single point, 18 runs: from 6 s (5 atoms, 256 k-points, light settings) to 38 s (10 atoms, 128 k-points, spin-polarised, light settings) on 4 vCPUs (AMD EPYC), summing to 4.6 min.", "r²SCAN single point, 4 runs (10 atoms, 128 k-points, spin-polarised, light settings): 7 to 15 s each on 16 vCPUs (AMD EPYC), summing to 42 s.", "r²SCAN relaxation, 3 runs (5 atoms): from 7 s (144 k-points, 4 steps) to 17 s (288 k-points, 6 steps) on 4 vCPUs (AMD EPYC), summing to 37 s.", "r²SCAN relaxation (5 atoms, 756 k-points, 7 steps): 15 s on 16 vCPUs (AMD EPYC).", "r²SCAN single point with band energies (5 atoms, 432 k-points, bands at 322 k-points): 12 s on 16 vCPUs (AMD EPYC).", "Together these used 40 vCPU-minutes."]}}